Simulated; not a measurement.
{"formula": "Ra4AcIr3O12", "space_group": "C2/m", "property": "electric field gradients and quadrupole couplings", "method": {"name": "r²SCAN", "program": "dft", "known_error": "These runs use the DFT code's usual PAW data, as the ground state did."}, "notes": ["The gradients are for atoms at rest. Vzz is the tensor's principal value of largest size. A coupling is the size of eQVzz/h, for the isotope's tabulated quadrupole moment Q (Stone, IAEA, INDC(NDS)-0833, 2021). A site's number counts its element's sites in the structure's order.", "Spin–orbit coupling is left out, which can move the gradients at and beside Ir. In our tests it moved some heavy elements' by next to nothing, and Bi's in Bi₂Se₃ by over half.", "The gradients are those of the magnetic state, whose order, uneven filling of the orbitals or slight distortion can give a site a gradient or an asymmetry that the structure's symmetry forbids. Where it makes a site's atoms differ, the largest is given. An NQR line leaves out the hyperfine field of that order, which would split it.", "The gradient at Ir depends on how its open d shell is filled, which spin–orbit coupling, left out here, can change. In our tests on four salts of Fe with nearly degenerate d orbitals, the splittings were mostly 1.6 to 3 times too large.", "The remaining notes are on the crystal's structure and ground state.", "Nearly all the compounds of Ra from which the hull is built are copies of like elements' compounds, so a missing competing phase is likelier than usual.", "The magnetic orders were compared without spin–orbit coupling, which is strong on Ir, and can change which is lowest.", "r²SCAN can choose the wrong magnetic order, or give one to a crystal that really has none."], "caution": "Some of these results are doubtful; see the notes after them.", "structure": {"cell": {"a": 10.406, "b": 6.101, "c": 10.823, "beta": 109.09}, "sites": [["Ra", "4i", 0.1303, 0, 0.3918], ["Ra", "4i", 0.2778, 0, 0.8347], ["Ac", "2a", 0, 0, 0], ["Ir", "2d", 0, 0.5, 0.5], ["Ir", "4i", 0.4205, 0, 0.2529], ["O", "4i", 0.2335, 0, 0.1442], ["O", "4i", 0.3857, 0, 0.6201], ["O", "8j", 0.038, 0.2693, 0.853], ["O", "8j", 0.1126, 0.2649, 0.622]], "relaxed_in": "r²SCAN", "starting_structure": "a guess, made by putting other elements into another crystal's structure, with its cell estimated from like compounds, by learned potentials and a fit to DFT's volumes"}, "values": {"sites": {"Ra1": {"Vzz_1e21_V_per_m2": -10.3, "asymmetry": 0.98}, "Ra2": {"Vzz_1e21_V_per_m2": 15.1, "asymmetry": 0.7}, "Ac": {"Vzz_1e21_V_per_m2": -21.2, "asymmetry": 0.26}, "Ir1": {"Vzz_1e21_V_per_m2": 29.3, "asymmetry": 0.2, "Vzz_axis": "at 50° to its shortest bond (to O)", "isotope": "191Ir", "quadrupole_coupling_size_MHz": 577, "highest_NQR_line_MHz": 290}, "Ir2": {"Vzz_1e21_V_per_m2": -23.4, "asymmetry": 0.43, "Vzz_axis": "at 62° to its shortest bond (to O)", "isotope": "191Ir", "quadrupole_coupling_size_MHz": 463, "highest_NQR_line_MHz": 238}, "O1": {"Vzz_1e21_V_per_m2": 6.97, "asymmetry": 0.55, "isotope": "17O", "quadrupole_coupling_size_MHz": 4.32, "highest_NQR_line_MHz": 1.23}, "O2": {"Vzz_1e21_V_per_m2": -7.48, "asymmetry": 0.26, "isotope": "17O", "quadrupole_coupling_size_MHz": 4.63, "highest_NQR_line_MHz": 1.37}, "O3": {"Vzz_1e21_V_per_m2": 8.44, "asymmetry": 0.3, "isotope": "17O", "quadrupole_coupling_size_MHz": 5.22, "highest_NQR_line_MHz": 1.54}, "O4": {"Vzz_1e21_V_per_m2": -10.1, "asymmetry": 0.19, "isotope": "17O", "quadrupole_coupling_size_MHz": 6.26, "highest_NQR_line_MHz": 1.87}}}, "ground_state": {"method": "r²SCAN", "program": "dft", "energy_above_hull_meV_per_atom": 0, "magnetic_order": "antiferromagnetic"}, "notes_on_the_results": {"notes": ["By Löwdin's projections in the DFT code, Ir1's d orbitals hold 7.10 electrons, and dxy + dx²−y² − (dxz + dyz)/2 − dz² is +0.45, with z along the axis of Vzz; Ir2's d orbitals hold 6.92 electrons, and dxy + dx²−y² − (dxz + dyz)/2 − dz² is −0.33, with z along the axis of Vzz. These counts move charge from anions to cations, so they compare only between sites with like neighbours, and to about 0.03 electron. A positive imbalance makes Vzz more positive, but uneven p orbitals, which aren't counted, often outweigh it.", "The gradient at Ir1 and Ir2 is less sure than the known error says.", "We haven't compared a gradient at Ra1, Ra2 and Ac with measurement, so the known error doesn't cover it.", "Where the asymmetry is near 1, Vzz's sign and axis say little.", "The remaining notes are on the crystal's structure and ground state.", "Without a U, the gap in r²SCAN of a compound with moments on an open d shell can be several times too narrow.", "We don't give the band gap with spin–orbit coupling, which is in doubt."]}, "run_times": {"this_property": ["r²SCAN single point with electric field gradients (20 atoms, 108 k-points, spin-polarised): 4.0 min on 4 vCPUs (Intel Xeon).", "r²SCAN single point (20 atoms, 108 k-points, spin-polarised): 55 s on 16 vCPUs (AMD EPYC).", "Together these used 31 vCPU-minutes."]}}